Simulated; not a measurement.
{"formula": "K3Bi3PuS8", "space_group": "R-3m", "property": "magnetic ground state among collinear orders", "method": {"name": "r²SCAN+rVV10", "program": "dft", "known_error": "On compounds of Ce, Yb and the actinides in our tests, it told rightly whether a magnet has a net moment or is an antiferromagnet in 29 of 41, and gave moments to 30 of 43 that have no magnetic order."}, "notes": ["The moments are spins alone, and a site's is that within a sphere whose radius is about 0.4 of its atom's shortest bond.", "A label such as S2 counts that element's sites, in the structure's order.", "The values with spin–orbit coupling rest on a further run, with no atom moved and the spins started along c. All the others leave it out. A small change in an actinide's spin doesn't show that the coupling matters little.", "A partly filled 5f shell has several states in r²SCAN, and a calculation can end in one that is up to 0.1 eV per atom above the lowest, with another gap and another ranking of the magnetic orders.", "The moments on plutonium are the spins alone, without the orbital moment, which opposes the spin and is usually as large or larger. The real moments on plutonium, and their order, may be quite different, or they may vanish. With five 5f electrons plutonium's real moment is about 1 μB at most, and with six it is zero, so a larger spin here doesn't mean a larger real moment.", "r²SCAN puts the filled 5f levels of plutonium too high and the empty ones too low, so the real gap may be much wider than r²SCAN's."], "caution": "Some of these results are doubtful; see the notes after them.", "values": {"magnetic_order": "antiferromagnetic", "kind_of_order_is_decided_in_this_method": false, "net_moment_μB_per_formula_unit": 0.0, "site_moments_μB": {"Pu": [4.05, -4.05], "S2": [0.05, -0.05]}, "with_spin_orbit": {"sizes_of_spin_moments_μB": {"Pu": 3.82}}, "without_it_on_the_same_k_points": {"sizes_of_spin_moments_μB": {"Pu": 4.05}}, "list_of_orders": [{"order": "the ground state's order (spins opposed in 2/3 of the Pu–Pu pairs at 8.12 Å and 1/3 at 8.79 Å)", "energy_meV_per_magnetic_atom": -140}, {"order": "spins opposed in none of the Pu–Pu pairs at 8.12 Å and all at 8.79 Å", "energy_meV_per_magnetic_atom": -139}, {"order": "spins opposed in 2/3 of the Pu–Pu pairs at 8.12 Å and 2/3 at 8.79 Å", "energy_meV_per_magnetic_atom": -0.2}, {"order": "parallel spins", "energy_meV_per_magnetic_atom": 0}]}, "structure": {"cell": {"a": 8.115, "c": 22.317}, "sites": [["K", "9d", 0.5, 0, 0.5], ["Bi", "9e", 0.5, 0, 0], ["Pu", "3a", 0, 0, 0], ["S", "6c", 0, 0, 0.2622], ["S", "18h", 0.1597, 0.8403, 0.0678]], "relaxed_in": "r²SCAN+rVV10", "starting_structure": "a calculated one from the Alexandria database"}, "ground_state": {"method": "r²SCAN+rVV10", "program": "dft", "energy_above_hull_meV_per_atom": 19}, "notes_on_the_results": {"notes": ["By their coarse meshes of k-points, the list's energies can be several meV off.", "The magnetic order is undecided, since the lowest states are too close to rank with confidence. One of them has a net moment of 4.0 μB per formula unit, and the values are for another. Spins are opposed in 2/3 of the Pu–Pu pairs at 8.12 Å and in 1/3 at 8.79 Å. The spins form alternating (101) layers, 6.7 Å apart. With its spins parallel, the net moment is 4.00 μB per formula unit, which counts the spin outside the spheres too.", "This is the lowest state found from four collinear starts. The list's distances and energies, per Pu, are from rougher runs with fewer k-points, on the structure relaxed from parallel spins. With the full k-points, and relaxed only where that promised a gain, this state lies 0.3 meV per Pu below parallel spins. Relaxing this order promised next to no gain, so its structure is the one to which the parallel start relaxed.", "The list's differences are far larger than the final runs', so its states probably have other fillings of the orbitals, and those differences aren't couplings of the spins.", "The ground state's band edges weren't searched for again with spin–orbit coupling, so its gap with that may be too wide."]}}